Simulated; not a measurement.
{"formula": "SrCaZnSb2", "space_group": "Cmc2_1", "property": "effective masses", "method": {"name": "r²SCAN+rVV10 without spin–orbit coupling or phonons, as the bare bands' conductivity masses, averaged over each edge's carriers at 300 K", "program": "The DFT code and BoltzTraP2 26.3.1", "known_error": "In our tests against HSE06 with spin–orbit coupling, r²SCAN's mean masses were 8% off for the electrons of 12 semiconductors and 13% off for the holes of nine, which were mostly too light."}, "notes": ["A carrier's mass is the harmonic mean over directions.", "The distance to the next band is the least at one k-point, among the states within 0.1 eV of the edge.", "Spin–orbit coupling on its heavy atoms can change the masses markedly.", "Coordinates of k are in the reciprocal axes of the conventional cell.", "The remaining notes are on the crystal's structure and ground state.", "With spin–orbit coupling a gap in r²SCAN+rVV10 is usually too narrow, so it needn't be nearer the real one than the gap without."], "caution": "The crystal's structure or ground state is in some doubt; see the notes after the results.", "structure": {"cell": {"a": 4.585, "b": 17.621, "c": 7.234}, "sites": [["Sr", "4a", 0, 0.202, 0], ["Ca", "4a", 0, 0.0168, 0.282], ["Zn", "4a", 0, 0.41, 0.1233], ["Sb", "4a", 0, 0.1629, 0.5261], ["Sb", "4a", 0, 0.4365, 0.5027]], "relaxed_in": "r²SCAN+rVV10", "starting_structure": "a calculated one from the Open Quantum Materials Database"}, "values": {"electron_mass_mₑ": 0.3, "electron_masses_by_direction_mₑ": {"along a": 0.13, "along c": 0.67, "along b": 0.91}, "electron_density_of_states_mass_mₑ": 0.42, "effective_density_of_conduction_states_at_300_K_per_cm3": 6.9e+18, "conduction_bottom_at": "zone-boundary point k = (0, 1, 0)", "distance_to_the_next_conduction_band_eV": 1.23, "hole_mass_mₑ": 0.33, "hole_masses_by_direction_mₑ": {"along c": 0.15, "along b": 0.79, "along a": 0.8}, "hole_density_of_states_mass_mₑ": 0.55, "effective_density_of_valence_states_at_300_K_per_cm3": 1e+19, "valence_top_at": "Γ", "distance_to_the_next_valence_band_eV": 0.07}, "ground_state": {"method": "r²SCAN+rVV10", "program": "dft", "energy_above_hull_meV_per_atom": 0, "magnetic_order": "none"}, "notes_on_the_results": {"notes": ["The remaining notes are on the crystal's structure and ground state.", "In r²SCAN+rVV10, a gap as narrow as this crystal's is often half the real one, or less."]}, "run_times": {"this_property": ["r²SCAN+rVV10 single point with band energies, 6 runs (10 atoms, 120 k-points): from 13 s (bands at 42 k-points) to 27 s (bands at 208 k-points) on 16 vCPUs (AMD EPYC), summing to 2.1 min.", "BoltzTraP2, band interpolation and Boltzmann transport (10 atoms, 4 bands, 571 irreducible k-points): 16 s on 4 vCPUs (AMD EPYC).", "Together these used 35 vCPU-minutes."]}}